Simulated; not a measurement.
{"formula": "Rb2SnTe2Se", "space_group": "P-1", "property": "electric field gradients and quadrupole couplings", "method": {"name": "r²SCAN+rVV10", "program": "dft", "known_error": "In our tests on 74 crystals, 83 quadrupole couplings of various elements lay typically 10% from the measured ones, and within 25% four times in five, though small ones can be far off."}, "notes": ["The gradients are for atoms at rest. Vzz is the tensor's principal value of largest size. A coupling is the size of eQVzz/h, for the isotope's tabulated quadrupole moment Q (Stone, IAEA, INDC(NDS)-0833, 2021). A site's number counts its element's sites in the structure's order.", "Spin–orbit coupling is left out, which can move the gradients at and beside Sn and Te. In our tests it moved some heavy elements' by next to nothing, and Bi's in Bi₂Se₃ by over half.", "The remaining notes are on the crystal's structure and ground state.", "The gap in r²SCAN+rVV10 is typically 20 to 30% too narrow, by our tests.", "With spin–orbit coupling a gap in r²SCAN+rVV10 is usually too narrow, so it needn't be nearer the real one than the gap without."], "caution": "Some of these results are doubtful; see the notes after them.", "values": {"sites": {"Rb1": {"Vzz_1e21_V_per_m2": -2.01, "asymmetry": 0.83, "Vzz_axis": "at 84° to its shortest bond (to Te)", "isotope": "87Rb", "quadrupole_coupling_size_MHz": 6.48, "highest_NQR_line_MHz": 3.59}, "Rb2": {"Vzz_1e21_V_per_m2": 2.72, "asymmetry": 0.92, "Vzz_axis": "at 59° to its shortest bond (to Te)", "isotope": "87Rb", "quadrupole_coupling_size_MHz": 8.78, "highest_NQR_line_MHz": 4.97}, "Sn": {"Vzz_1e21_V_per_m2": -11.2, "asymmetry": 0.9}, "Te1": {"Vzz_1e21_V_per_m2": 60.3, "asymmetry": 0.1}, "Te2": {"Vzz_1e21_V_per_m2": 62.2, "asymmetry": 0.05}, "Se": {"Vzz_1e21_V_per_m2": -31.0, "asymmetry": 0.35}}}, "structure": {"cell": {"a": 7.408, "b": 8.198, "c": 9.248, "alpha": 75.58, "beta": 72.36, "gamma": 67.53}, "sites": [["Rb", "2i", 0.0967, 0.1849, 0.1359], ["Rb", "2i", 0.3529, 0.5486, 0.3248], ["Sn", "2i", 0.3663, 0.054, 0.6861], ["Te", "2i", 0.1465, 0.3927, 0.7271], ["Te", "2i", 0.3857, 0.7929, 0.9294], ["Se", "2i", 0.2763, 0.9514, 0.4768]], "relaxed_in": "r²SCAN+rVV10", "starting_structure": "a calculated one from the Open Quantum Materials Database"}, "ground_state": {"method": "r²SCAN+rVV10", "program": "dft", "energy_above_hull_meV_per_atom": 15, "magnetic_order": "none"}, "notes_on_the_results": {"notes": ["Where the asymmetry is near 1, Vzz's sign and axis say little."]}, "run_times": {"this_property": ["r²SCAN+rVV10 single point with electric field gradients (12 atoms, 80 k-points): 26 s on 16 vCPUs (Intel Xeon)."]}}